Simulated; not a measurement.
{"formula": "MgV4GaC2", "space_group": "P-6m2", "property": "optical response and colour of a metal", "method": {"name": "r²SCAN", "program": "dft", "known_error": "In our tests on 21 metals, its reflectance near 633 nm missed the measured one by 4 percentage points in the median, but by 19 to 28 in copper, TiN and AuAl₂, and in an earlier test by 38 in VN."}, "notes": ["The spectrum is that of independent particles, without local fields or spin–orbit coupling. The free electrons' damping isn't calculated, but taken as 0.1 eV. The transitions between bands are smeared by 0.1 eV, and their lifetimes, which would smooth peaks and dips, are left out.", "A reflectance is a flat surface's at normal incidence, and the colour is that of its mirror reflection in daylight. They and ε are means over polarisations. The film is free-standing and has that mean ε, and the sunlight is AM1.5G. The sphere is far smaller than the wavelength, and a value for a range is a mean over photon energy.", "The lowest plasmon is taken as the first energy at which ε₁ rises through zero with an ε₂ under 2, or under 5 if that zero is sharp. The strongest peak of energy loss can lie far higher. Over 8 eV ε₁ often grazes zero, so the plasmon can be many eV wide, and another zero could have counted. Its energy hasn't been tested against measurement."], "values": {"unscreened_plasma_energy_of_free_electrons_eV": 2.72, "least_unscreened_plasma_energy_over_polarisations_eV": 1.44, "polarisation_of_plasmon_and_onset": "across c", "lowest_plasmon_eV": 13.24, "interband_onset_eV": null, "reflectance_percent": {"450 nm": 49, "550 nm": 51, "633 nm": 51, "650 nm": 51}, "permittivity_at_633_nm": {"ε1": 3.6, "ε2": 21}, "interband_ε2": {"0.5 eV": 68, "0.75 eV": 48, "1 eV": 38, "1.25 eV": 23, "1.5 eV": 17, "2 eV": 20, "3 eV": 15, "5 eV": 12}, "colour_CIELAB": {"L*": 76, "a*": -2, "b*": 2, "C*": 3}, "sunlight_absorbed_by_an_opaque_piece_percent": 46, "daylight_through_a_10_nm_film_percent": 24, "width_of_hyperbolic_range_eV": 0.0, "absorption_of_a_small_sphere_in_water_um2_per_um3": {"400 to 700 nm": 13, "700 to 1350 nm": 5.8}, "mean_interband_ε2_from_800_to_2500_nm": 36}, "structure": {"cell": {"a": 2.935, "c": 13.389}, "sites": [["Mg", "1a", 0, 0, 0], ["V", "2g", 0, 0, 0.3436], ["V", "2h", "1/3", "2/3", 0.182], ["Ga", "1d", "1/3", "2/3", 0.5], ["C", "2i", "2/3", "1/3", 0.2607]], "relaxed_in": "r²SCAN", "starting_structure": "a calculated one from the Open Quantum Materials Database"}, "ground_state": {"method": "r²SCAN", "program": "dft", "energy_above_hull_meV_per_atom": 62, "magnetic_order": "none"}, "notes_on_the_results": {"notes": ["The free electrons' plasma energy is 2.72 eV (3.2 across c and 1.4 along c). The plasmon is given for light polarised across c, where the crystal conducts best. That polarisation's ε₁ first rises through zero at 0.48 eV, but with an ε₂ of 67 that is too damped to count as a plasmon. The lowest zero that is sharp, or has little loss, is the plasmon at 13.24 eV.", "Up to 8 eV, the mean ε₂ of the transitions between bands has a local peak of 15 at 4.8 eV. For light polarised across c, the ε₂ of the transitions between bands is already over 1 at 0.3 eV, the lowest energy that is looked at, so no onset is given. A clear window, in which it stays under 1 just above the plasmon, is looked for only where the plasmon lies under 5 eV.", "At 633 nm, by axis, ε is 5.8 + 16i across c and −0.69 + 32i along c. Depending on the polarisation, it reflects 46% across c and 61% along c, a contrast of 15 points.", "Between 0.5 and 5 eV, a small sphere of it in water absorbs with its most prominent peak at 3.66 eV, where its cross-section for each volume is 34 μm² per μm³ and ε is 0.55 + 7.8i for the polarisation that absorbs most. By 5 eV that cross-section has risen further, to 41. The sphere's plasmon needs ε₁ near −3.5 and a small ε₂.", "From 4.81 eV to 5.45 eV, ε₁ is negative for one polarisation and positive for another, and that is the widest of several such stretches. But to count as hyperbolic it has to be larger in size than ε₂ in both, and no such range is 0.05 eV wide. Within that stretch it comes nearest at 4.98 eV, where ε is −2.2 + 12i across c and 2.1 + 12i along c."]}, "run_times": {"this_property": ["r²SCAN single point with independent-particle optics (8 atoms, 900 k-points, 96 bands, k·p interpolation between the k-points): 43 s on 4 vCPUs (AMD EPYC)."]}}